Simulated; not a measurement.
{"formula": "Ba5Pt2O9", "space_group": "P321", "property": "effective masses", "method": {"name": "r²SCAN without spin–orbit coupling or phonons, as the bare bands' conductivity masses, averaged over each edge's carriers at 300 K", "program": "The DFT code and BoltzTraP2 26.3.1"}, "notes": ["A carrier's mass is the harmonic mean over directions.", "The distance to the next band is the least at one k-point, among the states within 0.1 eV of the edge.", "Spin–orbit coupling on its heavy atoms can change the masses markedly.", "The remaining notes are on the crystal's structure and ground state.", "In our tests on compounds of Rh, Ir, Pd, Pt or Au with oxygen or a halogen, the gap in r²SCAN was typically 30 to 50% narrower than HSE06's, which may itself be too wide.", "With spin–orbit coupling a gap in r²SCAN is usually too narrow, so it needn't be nearer the real one than the gap without."], "caution": "Some of these results are doubtful; see the notes after them.", "values": {"electron_mass_mₑ": 6.1, "electron_masses_by_direction_mₑ": {"in the ab plane": 7.3, "along c": 4.7}, "electron_density_of_states_mass_mₑ": 7.6, "effective_density_of_conduction_states_at_300_K_per_cm3": 5.2e+20, "conduction_bottom_at": "M", "distance_to_the_next_conduction_band_eV": 0.0, "hole_mass_mₑ": 6.6, "hole_masses_by_direction_mₑ": {"in the ab plane": 22, "along c": 2.7}, "hole_density_of_states_mass_mₑ": 7.3, "effective_density_of_valence_states_at_300_K_per_cm3": 4.9e+20, "valence_top_at": "Γ", "distance_to_the_next_valence_band_eV": 0.01}, "structure": {"cell": {"a": 10.189, "c": 8.925}, "sites": [["Ba", "1a", 0, 0, 0], ["Ba", "2d", "1/3", "2/3", 0.2466], ["Ba", "3e", 0.6339, 0, 0], ["Ba", "3f", 0.6698, 0, 0.5], ["Ba", "6g", 0.0314, 0.3346, 0.7361], ["Pt", "2c", 0, 0, 0.3458], ["Pt", "2d", "1/3", "2/3", 0.5912], ["Pt", "2d", "1/3", "2/3", 0.9001], ["O", "3f", 0.1484, 0, 0.5], ["O", "6g", 0.0069, 0.8329, 0.2215], ["O", "6g", 0.1719, 0.6497, 0.7458], ["O", "6g", 0.1755, 0.4897, 0.0251], ["O", "6g", 0.1764, 0.4939, 0.4663]], "relaxed_in": "r²SCAN", "starting_structure": "a calculated one from the Materials Project"}, "ground_state": {"method": "r²SCAN", "program": "dft", "energy_above_hull_meV_per_atom": 0, "magnetic_order": "none"}, "notes_on_the_results": {"notes": ["A check of the slopes at some points suggests that the interpolation makes the electrons about 11% too heavy.", "The remaining notes are on the crystal's structure and ground state.", "The ground state's band edges weren't searched for again with spin–orbit coupling, so its gap with that may be too wide."], "on_the_method": {"known_error": "We have no test on bands as narrow as its electrons' and holes', whose masses depend strongly on the functional, and whose real carriers often hop as small polarons."}}, "run_times": {"this_property": ["r²SCAN single point with band energies, 5 runs (48 atoms, 18 k-points): from 51 s (bands at 14 k-points) to 8.3 min (bands at 320 k-points) on 16 vCPUs (AMD EPYC), summing to 22 min.", "BoltzTraP2, band interpolation and Boltzmann transport (48 atoms, 22 bands, 93 irreducible k-points): 5 s on 4 vCPUs (AMD EPYC).", "Together these used 5.9 vCPU-hours."]}}